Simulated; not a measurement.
{"series": "Core levels of the products of the adsorption of C4F6 on α-cristobalite SiO₂(101)", "what_changes": "how the surface is ended", "about": "These values are gathered from the members' own records, and the series may have further members that aren't given here. A pair of members is compared in the methods that have both. The methods disagree on it if two put it in opposite orders, each by more than any stated margin, and it's otherwise too close to tell if one is within that margin. Signs are counted likewise. A percentage is null where the mean size is within the margin. Agreement between methods doesn't show that they're right.", "quantities": [{"quantity": "C 1s binding energy from the clean face's vacuum level, in eV", "methods_and_checks": ["Plane-wave PAW DFT in VASP 6.6.1, as the difference of total energies with and without a core hole, corrected on a surface for the hole's periodic images. Each functional takes the same structure, which r²SCAN+rVV10 in our DFT code relaxed, mostly from a learned potential's proposal. Each element's binding energies are tied to one measured line, so the functionals' agreement on their size shows little, and it's their changes between members that test them. The runs have a frozen core, and on our test molecules r²SCAN's 2p shifts of Al, Si, P and S were on average 6 to 7% larger than all-electron PySCF's, by up to 0.6 eV, and some metals' were off by as large a share or more. A small shift whose initial- and final-state parts nearly cancel can be off by a larger one. A member with unlike atoms of an element gives the sort that its note names. Unless the quantity names an element, that atom can be of another element from one member to the next, as the one that binds comes first. Outside metals each face has its own zero, its vacuum level, so a change of binding energy between faces includes that of their potentials, and spectra wouldn't show it as it stands. Members can differ in their site and coverage, and their own records have the known errors."], "members": [{"member": "α-cristobalite SiO₂(101) with 4.9 Si–CH₃ per nm²", "note": "1s of C in C4F6, bonded to F and 2 C, and to Si of the surface; its sort is unchecked against measurements", "r²SCAN": 292.35, "HSE06": 292.51, "PBEsol": 292.33}, {"member": "α-cristobalite SiO₂(101) with 2.4 OSiMe₃ and 2.4 OH per nm²", "note": "1s of C in C4F6, bonded to F and 2 C, and to Si of the surface; its sort is unchecked against measurements", "r²SCAN": 292.02, "HSE06": 292.19, "PBEsol": 291.99}], "agreement": {"margin": 0.1, "all methods": {"on_each_member's_sign": {"agree": 2, "disagree": 0}, "on_each_pair's_order": {"agree": 1, "disagree": 0}}, "HSE06 against r²SCAN": {"on_each_member's_sign": {"agree": 2, "disagree": 0}, "on_each_pair's_order": {"agree": 1, "disagree": 0}, "mean_difference": 0.165, "mean_absolute_difference_as_percent_of_the_mean_size": 0.1, "mean_absolute_difference_in_changes_between_members_as_percent_of_their_mean_size": 3.0}, "PBEsol against r²SCAN": {"on_each_member's_sign": {"agree": 2, "disagree": 0}, "on_each_pair's_order": {"agree": 1, "disagree": 0}, "mean_difference": -0.025, "mean_absolute_difference_as_percent_of_the_mean_size": 0.0, "mean_absolute_difference_in_changes_between_members_as_percent_of_their_mean_size": 3.0}}}, {"quantity": "shift from free C4F6's C bonded to 2 C and F, in eV", "methods_and_checks": ["Plane-wave PAW DFT in VASP 6.6.1, as the difference of total energies with and without a core hole, corrected on a surface for the hole's periodic images. Each functional takes the same structure, which r²SCAN+rVV10 in our DFT code relaxed, mostly from a learned potential's proposal. Each element's binding energies are tied to one measured line, so the functionals' agreement on their size shows little, and it's their changes between members that test them. The runs have a frozen core, and on our test molecules r²SCAN's 2p shifts of Al, Si, P and S were on average 6 to 7% larger than all-electron PySCF's, by up to 0.6 eV, and some metals' were off by as large a share or more. A small shift whose initial- and final-state parts nearly cancel can be off by a larger one. A member with unlike atoms of an element gives the sort that its note names. Unless the quantity names an element, that atom can be of another element from one member to the next, as the one that binds comes first. Outside metals each face has its own zero, its vacuum level, so a change of binding energy between faces includes that of their potentials, and spectra wouldn't show it as it stands. Members can differ in their site and coverage, and their own records have the known errors."], "members": [{"member": "α-cristobalite SiO₂(101) with 4.9 Si–CH₃ per nm²", "note": "1s of C in C4F6, bonded to F and 2 C, and to Si of the surface; counted from free C4F6's C bonded to 2 C and F; its sort is unchecked against measurements", "r²SCAN": -1.81, "HSE06": -1.81, "PBEsol": -1.77}, {"member": "α-cristobalite SiO₂(101) with 2.4 OSiMe₃ and 2.4 OH per nm²", "note": "1s of C in C4F6, bonded to F and 2 C, and to Si of the surface; counted from free C4F6's C bonded to 2 C and F; its sort is unchecked against measurements", "r²SCAN": -2.14, "HSE06": -2.14, "PBEsol": -2.11}], "agreement": {"margin": 0.1, "all methods": {"on_each_member's_sign": {"agree": 2, "disagree": 0}, "on_each_pair's_order": {"agree": 1, "disagree": 0}}, "HSE06 against r²SCAN": {"on_each_member's_sign": {"agree": 2, "disagree": 0}, "on_each_pair's_order": {"agree": 1, "disagree": 0}, "mean_difference": 0.0, "mean_absolute_difference_as_percent_of_the_mean_size": 0.0, "mean_absolute_difference_in_changes_between_members_as_percent_of_their_mean_size": 0.0}, "PBEsol against r²SCAN": {"on_each_member's_sign": {"agree": 2, "disagree": 0}, "on_each_pair's_order": {"agree": 1, "disagree": 0}, "mean_difference": 0.035, "mean_absolute_difference_as_percent_of_the_mean_size": 1.8, "mean_absolute_difference_in_changes_between_members_as_percent_of_their_mean_size": 3.0}}}, {"quantity": "F 1s binding energy from the clean face's vacuum level, in eV", "methods_and_checks": ["Plane-wave PAW DFT in VASP 6.6.1, as the difference of total energies with and without a core hole, corrected on a surface for the hole's periodic images. Each functional takes the same structure, which r²SCAN+rVV10 in our DFT code relaxed, mostly from a learned potential's proposal. Each element's binding energies are tied to one measured line, so the functionals' agreement on their size shows little, and it's their changes between members that test them. The runs have a frozen core, and on our test molecules r²SCAN's 2p shifts of Al, Si, P and S were on average 6 to 7% larger than all-electron PySCF's, by up to 0.6 eV, and some metals' were off by as large a share or more. A small shift whose initial- and final-state parts nearly cancel can be off by a larger one. A member with unlike atoms of an element gives the sort that its note names. Unless the quantity names an element, that atom can be of another element from one member to the next, as the one that binds comes first. Outside metals each face has its own zero, its vacuum level, so a change of binding energy between faces includes that of their potentials, and spectra wouldn't show it as it stands. Members can differ in their site and coverage, and their own records have the known errors."], "members": [{"member": "α-cristobalite SiO₂(101) with 4.9 Si–CH₃ per nm²", "note": "1s of F in C4F6, bonded to C; the mean of 3 at 692.05 and 3 at 693.37 in r²SCAN; its sort is unchecked against measurements", "r²SCAN": 692.71, "HSE06": 692.71, "PBEsol": 692.66}, {"member": "α-cristobalite SiO₂(101) with 2.4 OSiMe₃ and 2.4 OH per nm²", "note": "1s of F in C4F6, bonded to C; the mean of 3 at 691.68 and 3 at 693.10 in r²SCAN; its sort is unchecked against measurements", "r²SCAN": 692.39, "HSE06": 692.38, "PBEsol": 692.33}], "agreement": {"margin": 0.1, "all methods": {"on_each_member's_sign": {"agree": 2, "disagree": 0}, "on_each_pair's_order": {"agree": 1, "disagree": 0}}, "HSE06 against r²SCAN": {"on_each_member's_sign": {"agree": 2, "disagree": 0}, "on_each_pair's_order": {"agree": 1, "disagree": 0}, "mean_difference": -0.005, "mean_absolute_difference_as_percent_of_the_mean_size": 0.0, "mean_absolute_difference_in_changes_between_members_as_percent_of_their_mean_size": 3.1}, "PBEsol against r²SCAN": {"on_each_member's_sign": {"agree": 2, "disagree": 0}, "on_each_pair's_order": {"agree": 1, "disagree": 0}, "mean_difference": -0.055, "mean_absolute_difference_as_percent_of_the_mean_size": 0.0, "mean_absolute_difference_in_changes_between_members_as_percent_of_their_mean_size": 3.1}}}, {"quantity": "shift from free C4F6's F bonded to C, in eV", "methods_and_checks": ["Plane-wave PAW DFT in VASP 6.6.1, as the difference of total energies with and without a core hole, corrected on a surface for the hole's periodic images. Each functional takes the same structure, which r²SCAN+rVV10 in our DFT code relaxed, mostly from a learned potential's proposal. Each element's binding energies are tied to one measured line, so the functionals' agreement on their size shows little, and it's their changes between members that test them. The runs have a frozen core, and on our test molecules r²SCAN's 2p shifts of Al, Si, P and S were on average 6 to 7% larger than all-electron PySCF's, by up to 0.6 eV, and some metals' were off by as large a share or more. A small shift whose initial- and final-state parts nearly cancel can be off by a larger one. A member with unlike atoms of an element gives the sort that its note names. Unless the quantity names an element, that atom can be of another element from one member to the next, as the one that binds comes first. Outside metals each face has its own zero, its vacuum level, so a change of binding energy between faces includes that of their potentials, and spectra wouldn't show it as it stands. Members can differ in their site and coverage, and their own records have the known errors."], "members": [{"member": "α-cristobalite SiO₂(101) with 4.9 Si–CH₃ per nm²", "note": "1s of F in C4F6, bonded to C; the mean of 3 at -2.37 and 3 at -1.06 in r²SCAN; counted from free C4F6's F bonded to C (the mean of 6 such atoms, at 694.42 eV in r²SCAN, which lie from 693.71 to 694.79); its sort is unchecked against measurements", "r²SCAN": -1.71, "HSE06": -1.76, "PBEsol": -1.74}, {"member": "α-cristobalite SiO₂(101) with 2.4 OSiMe₃ and 2.4 OH per nm²", "note": "1s of F in C4F6, bonded to C; the mean of 3 at -2.75 and 3 at -1.32 in r²SCAN; counted from free C4F6's F bonded to C (the mean of 6 such atoms, at 694.42 eV in r²SCAN, which lie from 693.71 to 694.79); its sort is unchecked against measurements", "r²SCAN": -2.03, "HSE06": -2.09, "PBEsol": -2.08}], "agreement": {"margin": 0.1, "all methods": {"on_each_member's_sign": {"agree": 2, "disagree": 0}, "on_each_pair's_order": {"agree": 1, "disagree": 0}}, "HSE06 against r²SCAN": {"on_each_member's_sign": {"agree": 2, "disagree": 0}, "on_each_pair's_order": {"agree": 1, "disagree": 0}, "mean_difference": -0.055, "mean_absolute_difference_as_percent_of_the_mean_size": 2.9, "mean_absolute_difference_in_changes_between_members_as_percent_of_their_mean_size": 3.1}, "PBEsol against r²SCAN": {"on_each_member's_sign": {"agree": 2, "disagree": 0}, "on_each_pair's_order": {"agree": 1, "disagree": 0}, "mean_difference": -0.04, "mean_absolute_difference_as_percent_of_the_mean_size": 2.1, "mean_absolute_difference_in_changes_between_members_as_percent_of_their_mean_size": 6.3}}}, {"quantity": "shift from free C4F6's C bonded to 2 F and C, in eV", "methods_and_checks": ["Plane-wave PAW DFT in VASP 6.6.1, as the difference of total energies with and without a core hole, corrected on a surface for the hole's periodic images. Each functional takes the same structure, which r²SCAN+rVV10 in our DFT code relaxed, mostly from a learned potential's proposal. Each element's binding energies are tied to one measured line, so the functionals' agreement on their size shows little, and it's their changes between members that test them. The runs have a frozen core, and on our test molecules r²SCAN's 2p shifts of Al, Si, P and S were on average 6 to 7% larger than all-electron PySCF's, by up to 0.6 eV, and some metals' were off by as large a share or more. A small shift whose initial- and final-state parts nearly cancel can be off by a larger one. A member with unlike atoms of an element gives the sort that its note names. Unless the quantity names an element, that atom can be of another element from one member to the next, as the one that binds comes first. Outside metals each face has its own zero, its vacuum level, so a change of binding energy between faces includes that of their potentials, and spectra wouldn't show it as it stands. Members can differ in their site and coverage, and their own records have the known errors."], "members": [{"member": "α-cristobalite SiO₂(101) with 4.9 Si–CH₃ per nm²", "note": "1s of C in C4F6, bonded to 2 F and C, and to C of the surface; counted from free C4F6's C bonded to 2 F and C; its sort is unchecked against measurements", "r²SCAN": -1.34, "HSE06": -1.31, "PBEsol": -1.32}, {"member": "α-cristobalite SiO₂(101) with 2.4 OSiMe₃ and 2.4 OH per nm²", "note": "1s of C in C4F6, bonded to 2 F and C, and to C of the surface; counted from free C4F6's C bonded to 2 F and C; its sort is unchecked against measurements", "r²SCAN": -1.65, "HSE06": -1.62, "PBEsol": -1.65}], "agreement": {"margin": 0.1, "all methods": {"on_each_member's_sign": {"agree": 2, "disagree": 0}, "on_each_pair's_order": {"agree": 1, "disagree": 0}}, "HSE06 against r²SCAN": {"on_each_member's_sign": {"agree": 2, "disagree": 0}, "on_each_pair's_order": {"agree": 1, "disagree": 0}, "mean_difference": 0.03, "mean_absolute_difference_as_percent_of_the_mean_size": 2.0, "mean_absolute_difference_in_changes_between_members_as_percent_of_their_mean_size": 0.0}, "PBEsol against r²SCAN": {"on_each_member's_sign": {"agree": 2, "disagree": 0}, "on_each_pair's_order": {"agree": 1, "disagree": 0}, "mean_difference": 0.01, "mean_absolute_difference_as_percent_of_the_mean_size": 0.7, "mean_absolute_difference_in_changes_between_members_as_percent_of_their_mean_size": 6.5}}}, {"quantity": "shift from the substrate's own line, of a surface atom that the species has changed, in eV", "methods_and_checks": ["Plane-wave PAW DFT in VASP 6.6.1, as the difference of total energies with and without a core hole, corrected on a surface for the hole's periodic images. Each functional takes the same structure, which r²SCAN+rVV10 in our DFT code relaxed, mostly from a learned potential's proposal. Each element's binding energies are tied to one measured line, so the functionals' agreement on their size shows little, and it's their changes between members that test them. The runs have a frozen core, and on our test molecules r²SCAN's 2p shifts of Al, Si, P and S were on average 6 to 7% larger than all-electron PySCF's, by up to 0.6 eV, and some metals' were off by as large a share or more. A small shift whose initial- and final-state parts nearly cancel can be off by a larger one. A member with unlike atoms of an element gives the sort that its note names. Unless the quantity names an element, that atom can be of another element from one member to the next, as the one that binds comes first. Outside metals each face has its own zero, its vacuum level, so a change of binding energy between faces includes that of their potentials, and spectra wouldn't show it as it stands. Members can differ in their site and coverage, and their own records have the known errors."], "members": [{"member": "α-cristobalite SiO₂(101) with 4.9 Si–CH₃ per nm²", "note": "2p3/2 of surface Si bonded to 3 O, and to C of the species; its sort is unchecked against measurements", "r²SCAN": -0.05, "HSE06": 0.01, "PBEsol": -0.03}, {"member": "α-cristobalite SiO₂(101) with 2.4 OSiMe₃ and 2.4 OH per nm²", "note": "2p3/2 of surface Si bonded to O and 2 C, and to C of the species; its sort is unchecked against measurements", "r²SCAN": -1.67, "HSE06": -1.64, "PBEsol": -1.51}], "agreement": {"margin": 0.1, "all methods": {"on_each_member's_sign": {"agree": 1, "disagree": 0, "too_close_to_tell": 1}, "on_each_pair's_order": {"agree": 1, "disagree": 0}}, "HSE06 against r²SCAN": {"on_each_member's_sign": {"agree": 1, "disagree": 0, "too_close_to_tell": 1}, "on_each_pair's_order": {"agree": 1, "disagree": 0}, "mean_difference": 0.045, "mean_absolute_difference_as_percent_of_the_mean_size": 5.2, "mean_absolute_difference_in_changes_between_members_as_percent_of_their_mean_size": 1.9}, "PBEsol against r²SCAN": {"on_each_member's_sign": {"agree": 1, "disagree": 0, "too_close_to_tell": 1}, "on_each_pair's_order": {"agree": 1, "disagree": 0}, "mean_difference": 0.09, "mean_absolute_difference_as_percent_of_the_mean_size": 10.5, "mean_absolute_difference_in_changes_between_members_as_percent_of_their_mean_size": 8.6}}}]}